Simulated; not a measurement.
{"formula": "SrMgPdZn", "space_group": "R3m", "property": "orbital make-up of the electronic states", "method": {"name": "r²SCAN, with Löwdin's projections of the states", "program": "our DFT code", "known_error": "In our tests on 61 crystals, our DFT code and VASP agreed within 0.05 eV on a centre and 1 point on a share nine times in ten, but another choice of orbitals often changes a share by 10 to 60% of itself, and typically moves a centre by 0.1 eV, or by 0.3 for an early metal's d and 0.7 for a metal's p."}, "notes": ["Our DFT code projects the states on free atoms' orbitals, made orthogonal by Löwdin's method, and our own script averages over energy, so counts and shares are approximate.", "A shell's centre is the mean energy of the middle 80% of its filled states, over all its element's atoms, and its marks are the means around their 10% and 90% points. Its count includes its share of the bonds, so a formally empty shell has one too.", "In our tests against measurement (in arXiv:1505.05245 and arXiv:2007.11150), r²SCAN put the d states of Zn and Cd 1.6 to 3.2 eV too high.", "Energies are from the Fermi level, and states are counted down to −12 eV, or −17 for Zn 3d. A shell may have gaps between its marks, so its centre is a mean and needn't be a level. Weight in a distant band can pull a mark far out, and the centre too.", "Densities of states are of both spins, and are converged to about 5%, except beside narrow peaks and in dips. Those at the Fermi level are averaged over about 0.1 eV, so beside a steep edge they take in its tail.", "The empty d shell of Sr is projected on for the shares, and not for the counts.", "The d shell of Sr is wide enough to take in part of the neighbours' states, so its weight at the Fermi level can be too high."], "caution": "Some of these results are doubtful; see the notes after them.", "values": {"filled_shells": {"Pd 4d": {"electrons_per_atom": 9.7, "centre_eV": -3.1, "lower_mark_eV": -3.9, "upper_mark_eV": -2.5}, "Zn 3d": {"electrons_per_atom": 10.0, "centre_eV": -7.51, "lower_mark_eV": -7.6, "upper_mark_eV": -7.5}}, "states_at_the_fermi_level_per_eV_per_atom": 0.51, "mean_states_per_eV_per_atom_in_ranges_from_the_fermi_level": {"−1.5 to 0 eV": 0.39, "−0.3 to 0 eV": 0.43, "0 to 0.3 eV": 0.58, "0 to 1.5 eV": 0.57}, "shares_at_the_fermi_level_percent": {"Sr 4d": 30, "Pd 4d": 7, "the rest": 63}, "states_at_the_fermi_level_per_eV_per_atom_of_its_element": {"Sr 4d": 0.62, "Pd 4d": 0.13, "Zn 3d": 0.005}}, "structure": {"cell": {"a": 4.572, "c": 16.233}, "sites": [["Sr", "3a", 0, 0, 0], ["Mg", "3a", 0, 0, 0.4897], ["Pd", "3a", 0, 0, 0.8117], ["Zn", "3a", 0, 0, 0.1941]], "relaxed_in": "r²SCAN", "starting_structure": "a calculated one from the Alexandria database"}, "ground_state": {"method": "r²SCAN", "program": "our DFT code", "energy_above_hull_meV_per_atom": 27, "magnetic_order": "none"}, "notes_on_the_results": {"notes": ["Within 1.5 eV of the Fermi level the density of states, per eV and atom and averaged over about 0.1 eV, is highest (0.77) at +1.10 eV. Within 1.5 eV of the Fermi level it is lowest (0.33) at −1.40 eV.", "The rest of the states lies in shells that aren't named, such as most elements' outer s, or in no orbital, as between the atoms. At the Fermi level it is so large that the named shells are a poor description. Most metals' empty p shells aren't projected on, so their neighbours' counts and shares take in part of that weight."]}, "run_times": {"this_property": ["Our DFT code, r²SCAN single point with density of states, 2 runs (4 atoms, 9×9×9 k-mesh, 17×17×17 k-mesh for the density of states): 53 to 57 s each on 4 vCPUs (AMD EPYC).", "Of these, the runs added for the analysis of the shells (methods run: r²SCAN) used 3.5 vCPU-minutes.", "Of these, the runs added for the analysis of the Fermi level (methods run: r²SCAN) used 3.8 vCPU-minutes.", "A calculation may also rest on runs that weren't added for it."]}}